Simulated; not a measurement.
{"material": "amorphous Bi₅₈Pb₄₂ oxide", "nominal_atomic_percent": {"Bi": 25.33, "O": 56.33, "Pb": 18.34}, "how_its_cells_were_made": "The learned potential PET-MAD-S 1.6 cooled 6 melts of about 103 atoms (starting temperature 4000 to 4300 K) at 89 to 96 K/ps, with its pressure corrected to DFT's, to 45% of their starting temperature, and then to 300 K in a few ps. VASP, in r²SCAN+rVV10 without spin, then relaxed each glass's atoms and volume at 0 K. Springs kept the hot anions from pairing. So fast a quench leaves more disorder than a real glass has, and the composition may really crystallise or unmix.", "cell": "Number 4 of 6. One cell's values scatter about the glass's.", "atoms_in_the_cell": {"Bi": 26, "O": 58, "Pb": 19}, "structure": {"method": "A learned potential's quench, last relaxed in r²SCAN+rVV10 by our DFT code.", "cubic_cell_side_angstrom": 12.668, "positions_angstrom": {"Bi": [[0.61, 12.23, 11.49], [0.67, 4.19, 5.42], [6.65, 8.2, 4.96], [4.72, 8.76, 1.89], [1.1, 3.51, 11.29], [1.48, 10.25, 8.65], [7.11, 5.5, 2.14], [3.74, 2.29, 4.42], [10.55, 12.4, 0.96], [10.03, 2.65, 7.27], [6.49, 8.47, 11.16], [7.46, 5.62, 7.98], [0.62, 2.49, 1.93], [10.64, 4.42, 1.28], [2.95, 4.11, 8.14], [9.32, 6.61, 11.14], [3.72, 5.15, 1.26], [0.4, 12.66, 4.44], [9.54, 1.78, 3.69], [5.41, 4.12, 11.12], [0.04, 9.46, 0.58], [3.23, 12.48, 1.66], [3.35, 9.79, 5.19], [3.84, 0.98, 11.0], [10.11, 2.92, 10.69], [0.39, 7.81, 6.13]], "O": [[11.3, 9.02, 6.37], [4.51, 1.29, 2.55], [1.96, 5.54, 4.16], [12.07, 10.08, 11.41], [8.56, 8.97, 5.31], [9.2, 6.44, 7.06], [9.38, 3.89, 8.88], [1.75, 1.9, 3.84], [5.38, 10.2, 5.47], [9.2, 11.13, 12.5], [4.13, 0.35, 5.22], [0.52, 8.5, 4.17], [2.03, 11.66, 10.07], [7.65, 6.15, 10.01], [1.43, 10.99, 0.36], [5.8, 10.36, 10.4], [11.91, 3.61, 7.34], [7.34, 6.02, 4.29], [9.1, 0.15, 2.34], [6.66, 8.83, 2.87], [12.1, 1.02, 6.04], [5.23, 6.47, 2.04], [2.62, 3.05, 6.26], [4.54, 12.59, 0.03], [8.45, 8.91, 10.5], [1.47, 5.27, 7.19], [9.17, 3.89, 5.42], [3.38, 7.96, 6.33], [9.38, 4.56, 11.93], [11.58, 2.78, 0.37], [11.42, 10.62, 1.77], [0.25, 11.65, 7.75], [10.97, 1.36, 8.86], [6.1, 3.87, 3.04], [6.62, 9.67, 0.24], [12.13, 3.91, 2.92], [5.86, 4.1, 0.46], [7.49, 1.74, 4.11], [8.13, 7.22, 0.06], [6.53, 7.5, 7.59], [4.34, 10.91, 2.67], [11.82, 4.04, 10.37], [2.01, 0.95, 12.27], [5.97, 1.91, 10.83], [4.45, 5.47, 7.68], [12.07, 6.06, 5.59], [2.55, 7.0, 1.36], [7.92, 12.14, 9.74], [11.29, 11.45, 4.7], [1.63, 5.07, 9.9], [3.58, 3.08, 11.49], [12.14, 0.86, 2.72], [9.15, 3.28, 2.21], [3.92, 8.23, 3.78], [5.6, 0.07, 8.18], [3.12, 10.71, 7.45], [1.22, 4.97, 0.08], [4.04, 5.84, 11.95]], "Pb": [[4.4, 7.59, 8.27], [10.87, 11.68, 6.88], [2.05, 6.78, 11.66], [3.96, 6.2, 4.93], [9.79, 10.72, 10.39], [6.62, 10.78, 8.4], [7.15, 1.4, 9.01], [10.85, 9.4, 4.01], [9.73, 5.94, 4.86], [0.71, 6.63, 2.7], [9.25, 8.64, 7.39], [12.2, 5.47, 8.61], [6.53, 2.08, 1.7], [6.88, 3.65, 5.14], [3.57, 0.27, 7.42], [5.91, 11.94, 4.08], [8.45, 9.14, 1.34], [0.35, 1.44, 8.09], [6.82, 11.85, 11.97]]}}, "density": {"method": "The volume that VASP's r²SCAN+rVV10 gave after the learned potential's quench.", "known_error": "It was 4% from the measured density (root mean square) in 45 oxide glasses and dense films.", "g_per_cm3": 8.41}, "thermal_conductivity": {"method": "Calculated by the harmonic theory of Allen and Feldman, in r²SCAN+rVV10 without spin, by our plane-wave PAW DFT code. That relaxed the cell's atoms again at its volume, to 0.003 eV/Å, and found its force constants by perturbation theory, at 500 eV and Γ. They were interpolated to 4×4×4 wavevectors, with the long-ranged forces of the Born charges. A mode's diffusivity sums its couplings to the others by the heat flux, and we gave that sum's delta function a Gaussian's standard deviation of 0.59 meV, which is four spacings of the lower half of the modes. The modes have Bose–Einstein statistics, and the structure is frozen at every temperature. Anharmonicity, the long free paths of sound waves, any electrons' heat and a film's interfaces are left out.", "known_error": "It usually reads low, and it failed its check on films. For about 55 bulk oxide glasses at room temperature, it gave a median 0.8 of the measured value, and 0.65 to 1.1 for eight in ten. About a quarter of those were measured as diffusivities, which we multiplied by our own heat capacities. For 19 oxide and nitride films the median was 0.8 too, but that range was 0.5 to 1.6, and it predicted the changes between one laboratory's films no better than assuming none. In–Zn and In–Ga–Zn oxides read 0.45 to 0.75, and no oxide of Hf or Zr could be checked. Other temperatures are nearly unchecked, and the cold values can be much lower still, as Si₃N₄'s was at 100 K.", "at_300_k_w_per_m_k": 0.348, "along_x_y_and_z_at_300_k_w_per_m_k": [0.331, 0.344, 0.367], "by_temperature_w_per_m_k": {"100 K": 0.202, "150 K": 0.258, "200 K": 0.299, "250 K": 0.328, "300 K": 0.348, "400 K": 0.371, "500 K": 0.383, "600 K": 0.391}}, "dielectric_response": {"method": "Perturbation theory in r²SCAN+rVV10 by our DFT code, on a shifted 2×2×2 mesh, with the ions' part from the harmonic modes at Γ. One soft mode can dominate that part in a cell.", "known_error": "These weren't themselves checked against measurements. In 356 oxide cells both constants were a median 2% above those of a method in VASP, whose static constant erred by about 25% against measured oxides. That one was 1.6 to 1.8 times too high for five of nine films with much La or Zr, and only 0.4 to 0.6 of the four highest measured constants, those of Nb₂O₅, SrTa₂O₆, LaLuO₃ and a bismuth borate.", "electronic_dielectric_constant": 5.29, "static_dielectric_constant": 31.5, "mean_born_charges_e": {"Bi": 3.64, "O": -2.55, "Pb": 2.81}}, "run_times": ["r²SCAN+rVV10 relaxation, perturbation theory with a field and Allen–Feldman sums in our DFT code (103 atoms): 2,665 s on 16 vCPUs (AMD EPYC)."]}